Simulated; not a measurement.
{"formula": "KIrF6", "space_group": "R-3", "property": "orbital make-up of the electronic states", "method": {"name": "r²SCAN, with Löwdin's projections of the states", "program": "our DFT code", "known_error": "In our tests on 61 crystals, our DFT code and VASP agreed within 0.05 eV on a centre and 1 point on a share nine times in ten, but another choice of orbitals often changes a share by 10 to 60% of itself, and typically moves a centre by 0.1 eV, or by 0.3 for an early metal's d and 0.7 for a metal's p."}, "notes": ["Our DFT code projects the states on free atoms' orbitals, made orthogonal by Löwdin's method, and our own script averages over energy, so counts and shares are approximate.", "A shell's centre is the mean energy of the middle 80% of its filled states, over all its element's atoms, and its marks are the means around their 10% and 90% points. Its count includes its share of the bonds, so a formally empty shell has one too.", "What a shell has below the lowest energy that is counted, as in the 2s bands of N, O and F, is left out, so its count can be short.", "Energies are from the valence-band top, and states are counted down to −12 eV, or −17 for K 3p. A shell may have gaps between its marks, so its centre is a mean and needn't be a level. Weight in a distant band can pull a mark far out, and the centre too.", "The shares of the highest filled and the lowest empty state are means over any states that are degenerate with them. Those within 0.3 eV can differ, since a flatter band nearby can outweigh that state.", "The rest of the states lies in shells that aren't named, such as most elements' outer s, or in no orbital, as between the atoms. Most metals' empty p shells aren't projected on, so their neighbours' counts and shares take in part of that weight.", "These states are calculated without spin–orbit coupling, which would split Ir 5d.", "The remaining notes are on the crystal's structure and ground state.", "The magnetic orders were compared without spin–orbit coupling, which is strong on Ir, and can change which is lowest.", "r²SCAN can choose the wrong magnetic order, or give one to a crystal that really has none."], "caution": "The crystal's structure or ground state is in some doubt; see the notes after the results.", "values": {"filled_shells": {"K 3p": {"electrons_per_atom": 6.0, "centre_eV": -11.36, "lower_mark_eV": -11.4, "upper_mark_eV": -11.3}, "Ir 5d": {"electrons_per_atom": 6.0, "centre_eV": -4.8, "lower_mark_eV": -7.5, "upper_mark_eV": -0.3}, "F 2p": {"electrons_per_atom": 5.5, "centre_eV": -4.23, "lower_mark_eV": -6.8, "upper_mark_eV": -2.5}}, "shares_within_0.3_eV_of_the_valence_band_top_percent": {"Ir 5d": 58, "F 2p": 41, "the rest": 1}, "shares_within_0.3_eV_of_the_conduction_band_bottom_percent": {"Ir 5d": 62, "F 2p": 37, "the rest": 1}, "shares_of_the_highest_filled_state_percent": {"Ir 5d": 57, "F 2p": 42, "the rest": 1}, "shares_of_the_lowest_empty_state_percent": {"Ir 5d": 63, "F 2p": 36, "the rest": 2}}, "structure": {"cell": {"a": 7.437, "c": 7.307}, "sites": [["K", "3a", 0, 0, 0], ["Ir", "3b", 0, 0, 0.5], ["F", "18f", 0.0632, 0.2295, 0.6524]], "relaxed_in": "r²SCAN", "starting_structure": "a calculated one from the Materials Cloud three-dimensional crystals database, as copied in the data set Massive Atomic Diversity"}, "ground_state": {"method": "r²SCAN", "program": "our DFT code", "energy_above_hull_meV_per_atom": 0, "magnetic_order": "antiferromagnetic"}, "notes_on_the_results": {"notes": ["The highest energy at which K 3p holds most of the states is −11.28 eV, and the next band begins 3.50 eV above that.", "The remaining notes are on the crystal's structure and ground state.", "In its magnetic order, a distortion strains the crystal by up to 1.6% and shifts atoms by up to 0.04 Å, which is averaged out in the structure that is given.", "Without a U, the gap in r²SCAN of a compound with moments on an open d shell can be several times too narrow.", "By the formula's charges, its Ir has four 5d electrons, and in an octahedron spin–orbit coupling usually leaves such an ion with no moment (J = 0). So the real crystal may well have no moments on Ir, and no order of them. In our tests K₂OsBr₆ and Ba₂YIrO₆ kept their moments even with the coupling, though both are really non-magnetic (Warzanowski et al., doi:10.1103/PhysRevB.108.125120, 2023; and Hammerath et al., arXiv:1707.06027, 2017)."]}, "run_times": {"this_property": ["Our DFT code, r²SCAN single point with density of states (16 atoms, 120 k-points, 864-point k-mesh for the density of states, spin-polarised): 51 s on 16 vCPUs (AMD EPYC)."]}}